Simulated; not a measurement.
{"formula": "Ba3PdIn3Sn2", "space_group": "P-62m", "property": "relaxed structure and formation energy", "method": {"name": "r²SCAN", "program": "dft", "known_error": "On alloys and other crystals with few anions or none in our tests, it missed measured formation enthalpies by 0.05 eV per atom and volumes by 1.5% on average. Its competing phases and elements may have used any of our builds. Put on one zero, their energies agreed within 0.13 meV per atom in nine of ten, but about one magnetic run in fifty ended in another state."}, "notes": ["A learned potential took the relaxation's first steps, and DFT finished it. No distortion of lower symmetry was looked for, except any that an order of spins or orbitals brings, so the crystal may be unstable against one.", "The values with spin–orbit coupling rest on a further run, with no atom moved. All the others leave it out.", "The hull is built from a list of measured and predicted phases of these elements, in the same method. Most of those were relaxed by a learned potential and then loosely by DFT, which in a few left the potential's cell as it was.", "In our tests the cohesive energies of 22 transition metals missed by 0.4 eV per atom on average, and a compound carries its elements' errors in proportion.", "The states at the Fermi level are averaged over about 0.1 eV.", "Our list of phases has no other structure of this formula, so none was compared.", "r²SCAN puts grey tin, the reference for Sn, about 0.1 eV per atom too far below white tin, the metal (against the real difference in Mehl et al., arXiv:2010.07168). So a metal's formation energy can be about 0.1 eV too high for each Sn atom, as our fit to measured intermetallics also finds, with a wide scatter. That changes its energy above the hull only where elemental Sn is a competing phase."], "values": {"formation_energy_eV_per_atom": -0.628, "energy_above_hull_meV_per_atom": 103, "cohesive_energy_eV_per_atom": 3.29, "band_gap_eV": 0.0, "states_at_fermi_level_per_eV_per_atom": 0.57, "unenhanced_sommerfeld_coefficient_mJ_per_K2_per_mol_of_atoms": 1.34, "density_g_per_cm3": 6.49, "volume_Å3_per_atom": 31.27, "magnetic_order": "none", "formation_energy_with_spin_orbit_eV_per_atom": -0.631, "band_gap_with_spin_orbit_eV": 0.0, "states_at_fermi_level_with_spin_orbit_per_eV_per_atom": 0.58, "dimensions_of_bonding": 3, "is_polar": false, "nearest_neighbours_Å": {"Pd–In": 3.11, "In–Sn": 3.19, "Ba–Pd": 3.22}, "neighbours": {"Ba": "1 Pd at 3.22 Å, 4 Sn at 3.52 Å and 6 In (4 at 3.78 and 2 at 3.91 Å)", "Pd": "6 In at 3.11 Å and 3 Ba at 3.22 Å", "In": "2 Pd at 3.11 Å, 2 In at 3.12 Å, 2 Sn at 3.19 Å and 6 Ba (4 at 3.78 and 2 at 3.91 Å)", "Sn": "3 In at 3.19 Å and 6 Ba at 3.52 Å"}, "lowest_mixture_of_other_formulas": [{"formula": "BaIn2", "space_group": "Imma", "share_of_atoms": 0.333, "formation_energy_eV_per_atom": -0.655, "structure_is_from": "the Materials Project"}, {"formula": "BaPdIn2Sn", "space_group": "I4mm", "share_of_atoms": 0.278, "formation_energy_eV_per_atom": -0.671, "structure_is_from": "OQMD"}, {"formula": "BaSn", "space_group": "Cmcm", "share_of_atoms": 0.222, "formation_energy_eV_per_atom": -0.846, "structure_is_from": "the Materials Project"}, {"formula": "BaPdSn", "space_group": "P2_1/c", "share_of_atoms": 0.167, "formation_energy_eV_per_atom": -0.83, "structure_is_from": "OQMD"}], "energy_above_that_mixture_meV_per_atom": 103}, "structure": {"cell": {"a": 8, "c": 5.078}, "sites": [["Ba", "3f", 0.4028, 0, 0], ["Pd", "1a", 0, 0, 0], ["In", "3g", 0.7745, 0, 0.5], ["Sn", "2d", "1/3", "2/3", 0.5]], "relaxed_in": "r²SCAN", "before_relaxation": {"source": "a calculated one from the Alexandria database", "space_group": "P-62m", "cell": {"a": 8.029, "c": 5.161}, "sites": [["Ba", "3f", 0.4034, 0, 0], ["Pd", "1a", 0, 0, 0], ["In", "3g", 0.774, 0, 0.5], ["Sn", "2d", "1/3", "2/3", 0.5]]}}, "notes_on_the_results": {"notes": ["The formation energy is relative to bcc Ba, fcc Pd (ferromagnetic in r²SCAN, unlike the real metal; the moments lower that metal by about 10 meV per Pd atom), tetragonal In and grey Sn.", "No moments survive from a start with parallel spins."]}, "run_times": {"relaxation_and_ground_state": ["The learned potential PET-MAD, first guess at the structure, which DFT may not use (9 atoms): 12 s on 4 vCPUs (AMD EPYC).", "r²SCAN single point, 4 runs (9 atoms): from 24 s (175 k-points, light settings) to 45 s (175 k-points, spin-polarised, light settings) on 4 vCPUs (Intel Xeon), summing to 2.2 min.", "r²SCAN relaxation (9 atoms, 200 k-points, 4 steps): 8 s on 16 vCPUs (AMD EPYC).", "r²SCAN single point with band energies (9 atoms, 200 k-points, bands at 88 k-points): 9 s on 16 vCPUs (AMD EPYC).", "r²SCAN single point with density of states (9 atoms, 96 k-points, 768-point k-mesh for the density of states): 70 s on 4 vCPUs (Intel Xeon).", "r²SCAN+SOC single point with density of states (9 atoms, 96 k-points, 768-point k-mesh for the density of states): 19 s on 16 vCPUs (AMD EPYC).", "Together these used 24 vCPU-minutes."]}}